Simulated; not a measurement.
{"material": "amorphous SiO₂/largely crystalline HfO₂ with an oxide layer of 75% Li and 25% Sr", "family": "dipole layers between amorphous silica and largely crystalline hafnia", "design": {"dopant": "Sr", "codopant": "Li", "share": 75}, "added_cations_1e14_per_cm2": {"Li": 5.44, "Sr": 1.81}, "method": "Learned potentials made this structure. NEP89 quenched the two films, and PET-MAD relaxed them, and then, with every mass set to 25 u, melted the middle of the stack at 5000 K, held it at 3200 K for 4.5 ps, cooled it to 1400 K in 9 ps and then to 100 K, and relaxed it. r²SCAN at 500 eV (PAW, Γ point, dipole correction) then relaxed it for up to 12 steps, towards 0.12 eV/Å. Atoms tagged 0 stayed where the potentials put them, and those tagged 2 moved as one body. The undoped stacks' and crystalline oxides' values were calculated beforehand in the DFT code, with the same PAW files. A threshold shift is the vacuum step of a blank, which is the same stack with a layer of HfO₂, less this stack's.", "check_against_measurements": "This method missed its check: for six elements, differences between mean shifts were 0.32 V off, where 0.25 was allowed and predicting no change gives 0.44. That supports a large change's direction, and not its size. The other quantities are unchecked. No measured shift was compared for Li. Measured with Sr alone, in other stacks: the most negative of five caps of unknown dose (Kirsch et al., Applied Physics Letters, 2008), whose shifts were 0.25 to 0.6 V in size (Sivasubramani et al., VLSI Symposium 2007).", "limits": "There is no silicon channel, gate metal or fixed charge, and the layer was put at the interface by hand. The potentials have no explicit long-range electrostatics. PET-MAD's energies favour large dipoles more than r²SCAN's do, so it probably exaggerates differences between layers. The slab's free faces can set its gap. The melt's height is fixed by an assumed volume for each oxide, which the added thickness mostly repeats.", "note": "This is one small glass. Its step scatters from glass to glass by 0.6 to 1.2 V, depending on the layer, so only the mean of many is a prediction. A state's shares are as the DFT code divides it among the atoms, and another division would give other shares.", "zero_of_the_shifts": "The blank only adds HfO₂ to HfO₂, which should shift nothing, yet its vacuum step lies 0.26 ± 0.05 V from that of the stack with no layer, for an unknown cause. So the zero of these shifts is unsure by about that much, and those from the blank were mostly more negative than the measured ones.", "threshold_shift_of_all_cells_V": {"mean": -1.035, "standard_error": 0.076, "cells": 128, "mean_from_the_stack_with_no_layer": -0.77}, "r2SCAN": {"vacuum_step_hafnia_less_silica_eV": -0.417, "slab_gap_eV": 4.464, "highest_filled_state_shares": {"Si": 0.01, "O": 0.95, "Hf": 0.03, "Li": 0.0, "Sr": 0.0}, "lowest_empty_state_shares": {"Si": 0.16, "O": 0.61, "Hf": 0.1, "Li": 0.08, "Sr": 0.05}, "threshold_shift_V": -1.496, "largest_force_left_eV_per_angstrom": 0.114, "dopants": {"Li": {"effective_coordination_number": 2.88, "oxygen_bond_angstrom": 1.947, "share_of_its_oxygens_on_Si": 0.93, "share_of_its_oxygens_on_Hf": 0.36}, "Sr": {"effective_coordination_number": 4.65, "oxygen_bond_angstrom": 2.503, "share_of_its_oxygens_on_Si": 0.8, "share_of_its_oxygens_on_Hf": 0.5}}, "Si_O_Si_bridges": 40, "oxygens_on_one_Si": 16, "O_O_bonds": 0}, "structure_from_the_learned_potentials": {"cell_angstrom": [10.5, 10.5, 28.0], "elements": "Si Si O O O O Si Si O Si Si Si O O Si O O O O O Si Si Si O Si Si O O Si Si O Si O O O O O Si Si O O O O O O O O O O O Si O Si O O O Si O O O Si O O O O O O O O Si Si O O O O O O O O Hf Hf O Hf Hf O O Hf O O Hf Hf O O O Hf O O O O O O O Hf O O Hf Hf Hf Hf O O Hf Hf O O O Hf Hf O O O O O O Hf O O Hf Hf O O O O Hf O O Hf O O O Hf O Hf O Li Sr O Li O Sr O O Li O Li Li Li", "tags": "0101000101110111110101010110000011101111000110111011010110100001100110101222221122222221122112121212111111122221122122211121221212122111112211111111111111111", "positions_angstrom": [[0.085, 1.847, 6.355], [0.848, 7.816, 9.106], [5.733, 1.923, 9.018], [5.382, 2.439, 11.549], [9.48, 2.924, 5.724], [9.494, 8.159, 6.295], [8.336, 3.964, 6.351], [9.625, 8.72, 11.521], [6.788, 7.422, 6.066], [4.125, 3.509, 11.449], [8.47, 1.012, 11.229], [3.194, 4.512, 15.305], [6.843, 3.628, 5.776], [2.816, 8.787, 11.724], [4.305, 8.79, 11.191], [2.888, 2.918, 12.254], [5.175, 7.772, 12.179], [9.618, 10.378, 11.514], [8.656, 5.58, 6.247], [6.844, 5.91, 13.054], [0.212, 9.227, 6.646], [10.381, 5.34, 10.184], [4.4, 2.756, 8.623], [8.562, 2.925, 15.089], [8.275, 7.118, 6.727], [7.881, 6.944, 9.927], [0.45, 8.337, 10.603], [4.267, 8.167, 5.284], [3.259, 9.254, 6.034], [3.869, 7.798, 8.402], [1.657, 8.867, 5.923], [5.261, 3.991, 6.037], [6.924, 1.05, 14.207], [8.881, 5.858, 10.647], [9.84, 7.96, 12.899], [4.216, 2.88, 5.412], [4.646, 5.028, 11.818], [5.664, 1.162, 10.57], [5.796, 6.24, 11.89], [3.651, 3.406, 9.874], [1.594, 2.156, 5.806], [10.28, 0.24, 6.159], [2.362, 7.375, 8.83], [4.666, 8.144, 9.738], [0.107, 7.573, 17.013], [8.092, 7.309, 8.347], [8.697, 1.646, 9.773], [4.199, 5.816, 15.307], [8.468, 2.113, 12.415], [3.715, 9.208, 7.605], [8.419, 1.731, 14.031], [8.253, 8.314, 10.735], [5.203, 6.975, 5.963], [6.451, 6.346, 10.377], [8.313, 3.641, 7.932], [5.992, 1.214, 16.687], [6.391, 0.126, 15.465], [0.012, 2.103, 7.957], [0.111, 6.378, 8.894], [4.516, 6.73, 7.403], [3.172, 1.799, 6.083], [5.078, 5.465, 5.338], [3.427, 1.845, 7.694], [0.934, 5.544, 11.345], [10.158, 3.796, 9.76], [3.462, 0.288, 5.527], [4.916, 3.97, 7.65], [4.55, 10.471, 10.898], [7.0, 0.387, 11.021], [9.313, 2.744, 8.825], [0.559, 0.593, 15.065], [0.502, 9.185, 8.265], [0.422, 6.063, 19.02], [4.331, 4.32, 20.903], [1.855, 2.565, 22.661], [4.664, 6.07, 22.715], [9.914, 2.563, 22.716], [1.855, 6.067, 22.662], [7.598, 9.66, 15.873], [9.465, 6.014, 17.604], [3.221, 9.567, 21.188], [7.104, 9.568, 22.66], [5.809, 7.816, 22.29], [0.557, 4.312, 22.291], [4.331, 0.818, 20.904], [1.803, 7.818, 20.702], [0.556, 7.813, 22.289], [5.678, 6.107, 18.923], [2.85, 4.397, 16.975], [0.56, 0.813, 22.291], [8.472, 9.566, 21.188], [0.147, 4.442, 17.046], [5.396, 4.343, 17.172], [9.584, 0.814, 20.903], [4.316, 2.542, 17.331], [7.054, 7.813, 20.702], [0.256, 9.604, 15.619], [1.855, 9.565, 22.661], [0.422, 9.715, 18.428], [7.105, 6.068, 22.662], [8.08, 4.457, 17.08], [2.907, 9.554, 19.034], [6.792, 4.308, 18.66], [0.604, 1.554, 16.408], [5.703, 2.457, 18.825], [1.49, 7.879, 18.556], [1.516, 4.322, 18.599], [3.22, 6.069, 21.188], [5.806, 0.816, 22.29], [4.663, 9.566, 22.715], [7.101, 2.565, 22.66], [4.159, 9.445, 17.258], [9.278, 9.324, 17.066], [9.914, 6.064, 22.713], [1.804, 4.316, 20.705], [4.111, 3.116, 15.238], [8.47, 2.563, 21.189], [8.471, 6.064, 21.188], [4.661, 2.57, 22.716], [8.181, 9.468, 18.999], [2.971, 2.646, 18.955], [8.143, 7.546, 17.122], [9.581, 4.312, 20.904], [8.219, 2.681, 18.993], [3.221, 2.568, 21.188], [7.053, 0.815, 20.704], [0.416, 2.54, 18.731], [5.806, 4.317, 22.292], [9.454, 2.745, 17.162], [7.051, 4.318, 20.705], [8.17, 6.024, 19.148], [1.804, 0.818, 20.703], [9.582, 7.815, 20.901], [6.781, 7.835, 18.573], [5.412, 7.711, 16.978], [2.929, 6.038, 19.025], [7.052, 0.844, 18.563], [1.785, 0.793, 14.07], [4.332, 7.818, 20.901], [9.914, 9.564, 22.715], [1.602, 0.872, 18.488], [2.903, 7.829, 17.097], [4.25, 6.116, 17.457], [5.687, 9.696, 18.552], [1.657, 4.394, 12.595], [1.968, 0.569, 11.758], [5.008, 9.773, 15.325], [5.161, 7.773, 14.93], [3.19, 0.787, 17.131], [6.449, 4.281, 14.915], [8.712, 0.856, 17.355], [9.689, 0.791, 14.186], [0.148, 8.122, 14.582], [1.965, 4.464, 14.354], [2.692, 2.432, 14.084], [1.591, 7.285, 11.826], [8.665, 6.366, 12.642]]}, "structure_after_r2SCAN": {"cell_angstrom": [10.5, 10.5, 28.0], "elements": "Si Si O O O O Si Si O Si Si Si O O Si O O O O O Si Si Si O Si Si O O Si Si O Si O O O O O Si Si O O O O O O O O O O O Si O Si O O O Si O O O Si O O O O O O O O Si Si O O O O O O O O Hf Hf O Hf Hf O O Hf O O Hf Hf O O O Hf O O O O O O O Hf O O Hf Hf Hf Hf O O Hf Hf O O O Hf Hf O O O O O O Hf O O Hf Hf O O O O Hf O O Hf O O O Hf O Hf O Li Sr O Li O Sr O O Li O Li Li Li", "tags": "0101000101110111110101010110000011101111000110111011010110100001100110101222221122222221122112121212111111122221122122211121221212122111112211111111111111111", "positions_angstrom": [[0.085, 1.847, 6.355], [0.846, 7.818, 9.114], [5.733, 1.923, 9.018], [5.36, 2.486, 11.537], [9.48, 2.924, 5.724], [9.494, 8.159, 6.295], [8.336, 3.964, 6.351], [9.627, 8.764, 11.525], [6.788, 7.422, 6.066], [4.122, 3.574, 11.429], [8.485, 1.071, 11.209], [3.176, 4.84, 15.204], [6.843, 3.628, 5.776], [2.801, 8.84, 11.703], [4.292, 8.837, 11.176], [2.87, 3.023, 12.23], [5.17, 7.834, 12.168], [9.605, 10.417, 11.53], [8.656, 5.58, 6.247], [6.869, 5.998, 12.998], [0.212, 9.227, 6.646], [10.368, 5.361, 10.154], [4.4, 2.756, 8.623], [8.61, 3.25, 14.935], [8.275, 7.118, 6.727], [7.885, 6.974, 9.929], [0.435, 8.349, 10.6], [4.267, 8.167, 5.284], [3.259, 9.254, 6.034], [3.869, 7.798, 8.402], [1.657, 8.867, 5.923], [5.261, 3.991, 6.037], [6.936, 1.396, 14.096], [8.879, 5.882, 10.634], [9.853, 8.033, 12.916], [4.216, 2.88, 5.412], [4.655, 5.09, 11.788], [5.668, 1.202, 10.581], [5.793, 6.308, 11.863], [3.655, 3.439, 9.854], [1.594, 2.156, 5.806], [10.28, 0.24, 6.159], [2.362, 7.375, 8.83], [4.654, 8.175, 9.732], [0.099, 7.906, 16.9], [8.092, 7.309, 8.347], [8.713, 1.591, 9.709], [4.162, 6.154, 15.192], [8.506, 2.301, 12.264], [3.715, 9.208, 7.605], [8.448, 2.031, 13.906], [8.26, 8.343, 10.736], [5.203, 6.975, 5.963], [6.44, 6.403, 10.349], [8.313, 3.641, 7.932], [5.989, 1.606, 16.564], [6.368, 0.499, 15.36], [0.012, 2.103, 7.957], [0.1, 6.39, 8.859], [4.516, 6.73, 7.403], [3.172, 1.799, 6.083], [5.078, 5.465, 5.338], [3.427, 1.845, 7.694], [0.944, 5.592, 11.283], [10.138, 3.805, 9.762], [3.462, 0.288, 5.527], [4.916, 3.97, 7.65], [4.563, 10.504, 10.887], [7.005, 0.456, 11.07], [9.313, 2.744, 8.825], [0.559, 0.891, 14.989], [0.502, 9.185, 8.265], [0.388, 6.424, 18.922], [4.297, 4.692, 20.794], [1.82, 2.937, 22.551], [4.629, 6.442, 22.605], [9.879, 2.935, 22.606], [1.82, 6.439, 22.552], [7.573, 10.048, 15.801], [9.447, 6.364, 17.504], [3.186, 9.939, 21.078], [7.069, 9.94, 22.55], [5.774, 8.188, 22.18], [0.522, 4.684, 22.181], [4.296, 1.19, 20.794], [1.769, 8.19, 20.593], [0.522, 8.185, 22.18], [5.647, 6.483, 18.809], [2.826, 4.752, 16.867], [0.525, 1.185, 22.181], [8.437, 9.938, 21.078], [0.137, 4.793, 16.95], [5.366, 4.704, 17.093], [9.549, 1.186, 20.793], [4.294, 2.901, 17.254], [7.019, 8.185, 20.593], [0.201, 9.917, 15.527], [1.82, 9.937, 22.551], [0.408, 10.072, 18.318], [7.071, 6.44, 22.553], [8.056, 4.801, 16.948], [2.888, 9.91, 18.921], [6.777, 4.677, 18.552], [0.592, 1.893, 16.291], [5.686, 2.814, 18.729], [1.471, 8.234, 18.446], [1.493, 4.682, 18.497], [3.185, 6.441, 21.079], [5.772, 1.188, 22.181], [4.628, 9.938, 22.605], [7.067, 2.937, 22.55], [4.134, 9.81, 17.151], [9.245, 9.675, 16.97], [9.88, 6.436, 22.603], [1.769, 4.688, 20.595], [4.101, 3.451, 15.157], [8.436, 2.935, 21.079], [8.436, 6.436, 21.078], [4.626, 2.942, 22.606], [8.151, 9.835, 18.891], [2.945, 3.022, 18.857], [8.124, 7.904, 17.026], [9.547, 4.684, 20.794], [8.202, 3.056, 18.876], [3.186, 2.94, 21.078], [7.019, 1.187, 20.594], [0.398, 2.891, 18.618], [5.771, 4.689, 22.182], [9.448, 3.094, 17.044], [7.016, 4.69, 20.595], [8.138, 6.379, 19.032], [1.769, 1.19, 20.593], [9.547, 8.187, 20.791], [6.751, 8.206, 18.462], [5.385, 8.08, 16.862], [2.897, 6.407, 18.906], [7.038, 1.215, 18.454], [1.834, 1.006, 14.047], [4.298, 8.19, 20.792], [9.879, 9.936, 22.605], [1.58, 1.229, 18.392], [2.878, 8.198, 16.98], [4.226, 6.48, 17.345], [5.665, 10.076, 18.425], [1.617, 4.445, 12.533], [2.008, 0.654, 11.781], [4.989, 10.148, 15.206], [5.112, 8.121, 14.828], [3.177, 1.154, 17.039], [6.444, 4.5, 14.878], [8.709, 1.218, 17.262], [9.734, 1.114, 14.057], [0.174, 8.314, 14.634], [1.938, 4.742, 14.265], [2.718, 2.644, 14.082], [1.595, 7.314, 11.856], [8.686, 6.432, 12.669]]}, "run_times": ["melt and quench of 2 cells with the learned potential PET-MAD, 64 runs (157 atoms): 3,216 to 5,076 s each on 4 vCPUs (AMD EPYC).", "r²SCAN relaxation, 128 runs (157 atoms): 80 to 782 s each on 16 vCPUs (AMD EPYC, Intel Xeon).", "HSE06 single point, 4 runs (157 atoms): 375 to 654 s each on 16 vCPUs (AMD EPYC)."]}